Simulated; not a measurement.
{"formula": "Fe4Ni5Rh2", "space_group": "P-1", "property": "plasma frequency and Fermi velocity", "method": {"name": "r²SCAN", "program": "The DFT code and BoltzTraP2 26.3.1", "known_error": "In our tests on 28 metals, its plasma frequencies missed the measured ones by 13% in the median and were mostly too high, most of all in the magnets Fe and FeSn, at 1.7 and 2.6 times the measured."}, "notes": ["BoltzTraP2 interpolated the bands from 6442 irreducible k-points. The sums over the Fermi surface are at 300 K, without spin–orbit coupling. The plasma frequency is Drude's, unscreened. All electrons are taken to have one mean free path λ, which isn't calculated. Correlations that make electrons heavier are left out.", "These are the figures of the magnetic order that is given, and can change much with that order.", "The remaining notes are on the crystal's structure and ground state.", "r²SCAN puts the magnetic metals Cr, Fe and Co too low in energy beside many of their compounds, so one that has been made can seem unstable, most of all where that element is among its competing phases.", "r²SCAN can give a metal moments that are too large, or that the real one lacks, and can choose the wrong order."], "caution": "The crystal's structure or ground state is in some doubt; see the notes after the results.", "values": {"plasma_frequency_eV": 4.61, "rms_fermi_velocity_1e5_m_per_s": 3.69, "resistivity_times_mean_free_path_1e-16_ohm_m2": 12.3, "lowest_plasma_frequency_eV": 4.47, "highest_plasma_frequency_eV": 4.8, "resistivity_times_mean_free_path_along_best_axis_1e-16_ohm_m2": 10.6, "resistivity_times_mean_free_path_along_worst_axis_1e-16_ohm_m2": 13.6, "spin_polarisation_of_current_percent": 72}, "structure": {"cell": {"a": 4.397, "b": 4.434, "c": 6.781, "alpha": 84.44, "beta": 89.84, "gamma": 80.76}, "sites": [["Fe", "2i", 0.1871, 0.9079, 0.3726], ["Fe", "2i", 0.4475, 0.271, 0.9031], ["Ni", "1a", 0, 0, 0], ["Ni", "2i", 0.28, 0.3605, 0.5465], ["Ni", "2i", 0.3608, 0.8256, 0.7267], ["Rh", "2i", 0.0973, 0.4507, 0.187]], "relaxed_in": "r²SCAN", "starting_structure": "a calculated one from the Alexandria database"}, "ground_state": {"method": "r²SCAN", "program": "dft", "energy_above_hull_meV_per_atom": 94, "magnetic_order": "ferromagnetic"}, "notes_on_the_results": {"notes": ["The plasma frequency is 4.80 eV at 28° from b, 4.55 at 7° from [11−1] and 4.47 at 21° from [101], with a root mean square of 4.61.", "The resistivity times λ is 10.6 × 10⁻¹⁶ Ω m² at 16° from [1−1−1], 13.2 at 18° from [01−1] and 13.6 at 24° from [111], with a harmonic mean of 12.3.", "The mean plasma frequency is 4.27 eV for the majority spin and 1.73 eV for the minority spin, which add in squares. In these sums the two spins have 0.15 and 0.55 states per eV and atom, with root-mean-square velocities of 7.33 and 1.57 × 10⁵ m/s. With one relaxation time, the current's spin polarisation is 72%, in favour of the majority spin.", "The remaining notes are on the crystal's structure and ground state.", "The ground state leaves out spin–orbit coupling, which is strong on Rh, and can change or remove the moments, and with them the order and any gap."]}, "run_times": {"this_property": ["r²SCAN single point with band energies, 33 runs (11 atoms, 720 k-points, spin-polarised): from 36 s (bands at 339 k-points) to 3.8 min (bands at 320 k-points) on 16 vCPUs, summing to 50 min.", "BoltzTraP2, band interpolation and Boltzmann transport, 3 runs (11 atoms, 19 bands): from 26 s (282 irreducible k-points) to 47 s (2,244 irreducible k-points) on 4 vCPUs (AMD EPYC), summing to 1.7 min.", "BoltzTraP2, band interpolation and Boltzmann transport (11 atoms, 19 bands, 6,442 irreducible k-points): 1.9 min on 32 vCPUs (AMD EPYC).", "Together these used 15 vCPU-hours."]}}